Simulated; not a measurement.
{"formula": "MnSnSb2O8", "space_group": "Cmmm", "property": "phonon spectrum", "method": {"name": "harmonic phonons by finite displacements in r²SCAN+U", "program": "The DFT code for the forces and phonopy 4.13 for the interpolation, with our own scripts for the force constants and sums", "known_error": "In our tests on crystals that r²SCAN makes magnetic metals, the highest optical frequency at Γ, without any longitudinal shift, was typically 4% from the measured one and at worst 19% (12 crystals), but it gave a stable ferromagnet (hcp Co) a large imaginary mode in two programs."}, "notes": ["The force constants are from frozen waves at 8 distinct wavevectors, on a superlattice that is at least 9 Å across.", "Its magnetic state has less symmetry than its space group, as has any distortion that comes with it, which can split modes, and where it makes two kinds of one named point, the softer is listed.", "The electrons are smeared by 0.15 eV, which weakens any anomaly that comes from the Fermi surface.", "The sums over the modes are given whether or not the crystal survives to each temperature, and leave out anharmonicity, thermal expansion, the electrons' part and the spins' part.", "The k-points can move a metal's low modes far: in our tests a denser mesh raised one by half in one metal, and made a large imaginary one real in another.", "An instability that the Fermi surface causes between the calculated wavevectors could be missed, as could a weak one to a uniform strain.", "The Debye temperature is that of a Debye spectrum with the same mean frequency, and can lie far from the usual one, which rests on the sound waves.", "Wavevectors q are in the reciprocal axes of the conventional cell.", "The values leave out spin–orbit coupling.", "The remaining notes are on the crystal's structure and ground state.", "r²SCAN+U can choose the wrong magnetic order, or give one to a crystal that really has none."], "caution": "Some of these results are doubtful; see the notes after them.", "values": {"has_imaginary_modes": false, "highest_frequency_cm-1": 777, "optical_frequencies_at_gamma_cm-1": [113, 142, 142, 157, 165, 209, 212, 238, 245, 263, 264, 290, 290, 297, 320, 352, 385, 433, 433, 456, 518, 519, 520, 525, 529, 555, 590, 613, 643, 655, 676, 730, 758], "frequencies_at_zone_boundary_cm-1": {"q = (0, 0, 1/2)": [76, 92, 93, 113, 165, 172, 187, 209, 210, 210, 213, 229, 236, 241, 256, 262, 308, 328, 332, 376, 473, 474, 474, 495, 507, 535, 538, 546, 550, 607, 642, 648, 656, 671, 746, 759], "q = (1, 0, 0)": [78, 88, 99, 102, 121, 145, 176, 201, 211, 224, 225, 226, 239, 264, 290, 306, 313, 324, 325, 411, 435, 448, 463, 465, 485, 517, 532, 532, 538, 574, 640, 656, 676, 676, 740, 773], "q = (1, 0, 1/2)": [90, 104, 112, 118, 180, 184, 200, 203, 206, 209, 216, 227, 254, 255, 259, 273, 301, 310, 331, 372, 433, 482, 486, 487, 487, 506, 511, 539, 542, 560, 647, 662, 670, 672, 749, 772], "q = (1/2, 1/2, 0)": [104, 118, 134, 136, 136, 144, 159, 179, 182, 208, 226, 226, 245, 265, 277, 278, 335, 342, 366, 369, 400, 455, 478, 484, 485, 510, 514, 532, 544, 566, 634, 658, 672, 729, 736, 771], "q = (1/2, 1/2, 1/2)": [118, 136, 143, 144, 159, 160, 176, 179, 201, 208, 231, 250, 254, 256, 266, 278, 304, 307, 340, 347, 451, 462, 480, 482, 484, 492, 519, 527, 560, 562, 638, 655, 695, 711, 732, 777]}, "dispersion_cm-1": {"(ζ, 0, 0)": {"ζ = 0": [0, 0, 0, 113, 141, 142, 157, 165, 209, 212, 238, 245, 263, 264, 290, 290, 297, 320, 352, 385, 433, 433, 456, 518, 519, 520, 525, 529, 555, 590, 613, 643, 655, 676, 730, 758], "ζ = 1/2*": [82, 95, 123, 135, 144, 165, 179, 184, 186, 222, 226, 227, 251, 273, 274, 289, 330, 333, 359, 370, 400, 460, 479, 484, 487, 518, 520, 526, 528, 573, 631, 656, 672, 726, 737, 765], "ζ = 1": [78, 88, 99, 102, 121, 145, 176, 201, 211, 224, 225, 226, 239, 264, 290, 306, 313, 324, 325, 411, 435, 448, 463, 465, 485, 517, 532, 532, 538, 574, 640, 656, 676, 676, 740, 773]}, "(0, ζ, 0)": {"ζ = 0": [0, 0, 0, 113, 141, 142, 157, 165, 209, 212, 238, 245, 263, 264, 290, 290, 297, 320, 352, 385, 433, 433, 456, 518, 519, 520, 525, 529, 555, 590, 613, 643, 655, 676, 730, 758], "ζ = 1/2*": [33, 70, 127, 131, 131, 146, 150, 156, 175, 212, 228, 242, 249, 273, 291, 293, 303, 321, 333, 413, 434, 441, 455, 473, 509, 520, 527, 534, 558, 570, 641, 645, 660, 676, 735, 773], "ζ = 1": [78, 88, 99, 102, 121, 145, 176, 201, 211, 224, 225, 226, 239, 264, 290, 306, 313, 324, 325, 411, 435, 448, 463, 465, 485, 517, 532, 532, 538, 574, 640, 656, 676, 676, 740, 773]}, "(0, 0, ζ)": {"ζ = 0": [0, 0, 0, 113, 141, 142, 157, 165, 209, 212, 238, 245, 263, 264, 290, 290, 297, 320, 352, 385, 433, 433, 456, 518, 519, 520, 525, 529, 555, 590, 613, 643, 655, 676, 730, 758], "ζ = 1/4*": [42, 54, 102, 120, 131, 134, 188, 189, 210, 212, 227, 236, 238, 256, 273, 297, 299, 316, 342, 381, 450, 464, 465, 512, 513, 526, 530, 535, 551, 606, 615, 645, 657, 673, 738, 760], "ζ = 1/2": [76, 92, 93, 113, 165, 172, 187, 209, 210, 210, 213, 229, 236, 241, 256, 262, 308, 328, 332, 376, 473, 474, 474, 495, 507, 535, 538, 546, 550, 607, 642, 648, 656, 671, 746, 759]}}, "density_of_states": {"bin_width_cm-1": 40, "percent_of_modes": [0, 1, 6, 9, 8, 11, 6, 8, 5, 2, 2, 7, 9, 7, 3, 2, 7, 2, 3, 3]}, "mean_frequency_cm-1": 377, "mean_frequency_by_element_cm-1": {"Mn": 213, "Sn": 209, "Sb": 232, "O": 455}, "debye_temperature_of_the_mean_frequency_K": 724, "widest_gap_cm-1": 9, "branch_groups": [{"branches": 35, "range_cm-1": [0, 749], "kinetic_energy_percent": {"O": 66, "Sb": 17}}, {"branches": 1, "range_cm-1": [758, 777], "kinetic_energy_percent": {"O": 96}}], "zero_point_energy_meV_per_atom": 70.2, "vibrational_free_energy_meV_per_atom": {"50 K": 70, "100 K": 69, "200 K": 61, "298 K": 46, "600 K": -35, "1000 K": -197}, "vibrational_entropy_J_per_K_mol_atoms": {"50 K": 0.8, "100 K": 3.8, "200 K": 11.2, "298 K": 17.8, "600 K": 32.6, "1000 K": 44.7}, "isochoric_heat_capacity_J_per_K_mol_atoms": {"50 K": 2.2, "100 K": 7.1, "200 K": 14.5, "298 K": 18.6, "600 K": 23.0, "1000 K": 24.2}, "isochoric_specific_heat_at_298_K_J_per_g_K": 0.41, "mean_on_site_force_constant_N_per_m": {"Mn": 172, "Sn": 403, "Sb": 526, "O": 227}, "rms_displacement_along_one_axis_at_298_K_Å": null, "rms_displacement_along_one_axis_at_0_K_Å": null, "rms_displacement_by_axis_at_298_K_Å": null}, "structure": {"cell": {"a": 6.579, "b": 6.868, "c": 6.32}, "sites": [["Mn", "2a", 0, 0, 0], ["Sn", "2d", 0, 0, 0.5], ["Sb", "4l", 0, 0.5, 0.2468], ["O", "4i", 0, 0.3157, 0], ["O", "4j", 0, 0.3108, 0.5], ["O", "8o", 0.2038, 0, 0.2591]], "relaxed_in": "r²SCAN+U (U = 1.7 eV on Mn)", "starting_structure": "a calculated one from the Alexandria database"}, "ground_state": {"method": "r²SCAN+U", "program": "dft", "energy_above_hull_meV_per_atom": 26, "magnetic_order": "antiferromagnetic"}, "notes_on_the_results": {"notes": ["No mode is imaginary at the wavevectors that were calculated. Between them the interpolation dips to 19i cm⁻¹ in a few modes, which is probably its own error.", "The zone's boundary is listed only where a wave doubles the cell. The softest mode there has 43% of its kinetic energy on Sb, 41% on Sn and 15% on O, and moves the atoms mostly along b. Sn moves furthest.", "The displacements are unsettled and may be far off, and the sums at 50 to 200 K are less sure than the rest, since they rest on the longest waves, which the interpolation makes too soft.", "It's calculated as a metal, without LO–TO splitting, so if the real crystal has a gap, the top of each band of modes may be too low.", "The forces are those of its calculated antiferromagnetic order at 0 K.", "The dispersion's lines are in the reciprocal axes of the conventional cell, and run from Γ up to the wave that doubles the primitive cell. A point with * is interpolated, which is least sure for the lowest branches, and can make a real mode imaginary. On a superlattice under 10 Å across, a low mode with * can be off by half or more, as one was in our test of HfVGe. The moments make some equivalent directions unlike. Each line is only one of those, and its indices don't say which. Here the interpolation may well make the lowest modes too soft.", "The remaining notes are on the crystal's structure and ground state.", "The crystal comes out as a metal with its U, which suits insulators: a U favours moments, and an order of charges or orbitals that would open a gap can be missed."]}, "run_times": {"this_property": ["r²SCAN+U single point, 102 runs (spin-polarised): from 32 s (24 atoms, 240 k-points) to 5.2 min (48 atoms, 120 k-points) on 16 vCPUs, summing to 3.0 h.", "phonopy, phonon spectrum and thermal properties from given force constants (12 atoms): 3 s on 4 vCPUs (AMD EPYC).", "phonopy, phonon density of states from given force constants (12 atoms): 2 s on 4 vCPUs (AMD EPYC).", "phonopy, phonon dispersion from given force constants (12 atoms): 2 s on 4 vCPUs (AMD EPYC).", "Together these used 48 vCPU-hours."]}}